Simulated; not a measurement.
{"formula": "Na3PO3Se", "space_group": "R3c", "property": "Bader charges", "method": {"name": "r²SCAN, with Bader's analysis of the density", "program": "our DFT code", "known_error": "In our tests on over 100 crystals, our DFT code's and VASP's mean charges of an element differed by 0.01 e in the median, and by about 0.3 e at most, in perchlorates, where our DFT code's match a calculation with all the electrons."}, "notes": ["A Bader charge is not an oxidation state: in a salt it's usually smaller, and in an alloy it also counts how the atoms share the space.", "Our own script averages the atoms' charges, and gives any maximum of the density on a bond between two like atoms of a non-metal or metalloid to those atoms.", "The remaining notes are on the crystal's structure and ground state.", "The gap in r²SCAN is typically 20 to 30% too narrow, by our tests."], "values": {"mean_charges_e": {"Na": 0.88, "P": 3.19, "O": -1.61, "Se": -1.0}, "mean_basin_volumes_Å3": {"Na": 9.0, "P": 5.1, "O": 18.0, "Se": 38.7}}, "structure": {"cell": {"a": 8.524, "c": 11.911}, "sites": [["Na", "18b", 0.0051, 0.3224, 0], ["P", "6a", 0, 0, 0.2903], ["O", "18b", 0.1597, 0.4954, 0.4938], ["Se", "6a", 0, 0, 0.101]], "relaxed_in": "r²SCAN", "starting_structure": "a calculated one, made by putting other elements into a structure from the Materials Project or the Crystallography Open Database and relaxing it with the learned potential PET-OMat"}, "ground_state": {"method": "r²SCAN", "program": "our DFT code", "energy_above_hull_meV_per_atom": 0, "magnetic_order": "none"}, "run_times": {"this_property": ["Our DFT code, r²SCAN single point with Bader charges (16 atoms, 175 k-points): 66 s on 4 vCPUs (Intel Xeon)."]}}